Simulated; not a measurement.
{"formula": "Cu5ZnAl4", "space_group": "P4/mmm", "property": "relaxed structure and formation energy", "method": {"name": "r²SCAN", "program": "dft", "known_error": "On alloys and other crystals with few anions or none in our tests, it missed measured formation enthalpies by 0.05 eV per atom and volumes by 1.5% on average. Its competing phases and elements may have used any of our builds. Put on one zero, their energies agreed within 0.13 meV per atom in nine of ten, but about one magnetic run in fifty ended in another state."}, "notes": ["A learned potential took the relaxation's first steps, and DFT finished it. No distortion of lower symmetry was looked for, except any that an order of spins or orbitals brings, so the crystal may be unstable against one.", "The hull is built from a list of measured and predicted phases of these elements, in the same method. Most of those were relaxed by a learned potential and then loosely by DFT, which in a few left the potential's cell as it was.", "In our tests the cohesive energies of 22 transition metals missed by 0.4 eV per atom on average, and a compound carries its elements' errors in proportion.", "The states at the Fermi level are averaged over about 0.1 eV.", "A label such as Cu1 counts that element's sites, in the structure's order.", "The formation energy is relative to fcc Cu, hcp Zn and fcc Al.", "Our list of phases has no other structure of this formula, so none was compared."], "values": {"formation_energy_eV_per_atom": -0.177, "energy_above_hull_meV_per_atom": 42, "cohesive_energy_eV_per_atom": 3.71, "band_gap_eV": 0.0, "states_at_fermi_level_per_eV_per_atom": 0.23, "unenhanced_sommerfeld_coefficient_mJ_per_K2_per_mol_of_atoms": 0.55, "density_g_per_cm3": 6.38, "volume_Å3_per_atom": 12.78, "magnetic_order": "none", "dimensions_of_bonding": 3, "is_polar": false, "nearest_neighbours_Å": {"Cu–Al": 2.53, "Cu–Zn": 2.54}, "neighbours": {"Cu1": "8 Al at 2.56 Å and 6 Cu (2 at 2.94 and 4 at 2.96 Å)", "Cu2": "8 Al (4 at 2.55 and 4 at 2.57 Å) and 6 Cu (1 at 2.91, 1 at 2.94 and 4 at 2.96 Å)", "Cu3": "4 Al at 2.53 Å, 4 Zn at 2.54 Å and 6 Cu (1 at 2.90, 1 at 2.91 and 4 at 2.96 Å)", "Zn": "8 Cu at 2.54 Å, 2 Al at 2.87 Å and 4 Zn at 2.96 Å", "Al1": "8 Cu (4 at 2.55 and 4 at 2.56 Å) and 6 Al (2 at 2.95 and 4 at 2.96 Å)", "Al2": "8 Cu (4 at 2.53 and 4 at 2.57 Å), 1 Zn at 2.87 Å and 5 Al (1 at 2.95 and 4 at 2.96 Å)"}, "lowest_mixture_of_other_formulas": [{"formula": "CuAl", "space_group": "C2/m", "share_of_atoms": 0.74, "formation_energy_eV_per_atom": -0.238, "structure_is_from": "the Materials Project"}, {"formula": "Cu5Zn8", "space_group": "I-43m", "share_of_atoms": 0.163, "formation_energy_eV_per_atom": -0.126, "structure_is_from": "the Materials Project"}, {"formula": "Cu9Al4", "space_group": "P-43m", "share_of_atoms": 0.098, "formation_energy_eV_per_atom": -0.23, "structure_is_from": "the Materials Project"}], "energy_above_that_mixture_meV_per_atom": 42}, "structure": {"cell": {"a": 2.959, "c": 14.602}, "sites": [["Cu", "1a", 0, 0, 0], ["Cu", "2g", 0, 0, 0.2013], ["Cu", "2g", 0, 0, 0.4008], ["Zn", "1d", 0.5, 0.5, 0.5], ["Al", "2h", 0.5, 0.5, 0.1009], ["Al", "2h", 0.5, 0.5, 0.3032]], "relaxed_in": "r²SCAN", "before_relaxation": {"source": "a calculated one from the Alexandria database", "space_group": "P4/mmm", "cell": {"a": 3.052, "c": 14.27}, "sites": [["Cu", "1a", 0, 0, 0], ["Cu", "2g", 0, 0, 0.2004], ["Cu", "2g", 0, 0, 0.3989], ["Zn", "1d", 0.5, 0.5, 0.5], ["Al", "2h", 0.5, 0.5, 0.1011], ["Al", "2h", 0.5, 0.5, 0.3017]]}}, "notes_on_the_results": {"notes": ["No lower state came from starting with parallel spins."]}, "run_times": {"relaxation_and_ground_state": ["The learned potential PET-MAD, first guess at the structure, which DFT may not use (10 atoms): 11 s on 4 vCPUs (AMD EPYC).", "r²SCAN single point, 5 runs (10 atoms): from 8 s (288 k-points, light settings) to 13 s (676 k-points) on 4 vCPUs (AMD EPYC), summing to 51 s.", "r²SCAN relaxation (10 atoms, 324 k-points, 4 steps): 14 s on 4 vCPUs (AMD EPYC).", "r²SCAN relaxation (10 atoms, 676 k-points, 5 steps): 11 s on 16 vCPUs (AMD EPYC).", "r²SCAN single point with band energies (10 atoms, 507 k-points, bands at 175 k-points): 10 s on 16 vCPUs (AMD EPYC).", "Together these used 11 vCPU-minutes."]}}